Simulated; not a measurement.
{"material": "amorphous CaZrO₃ on GaN", "family": "amorphous insulators on GaN and silicon carbide", "design": {"channel": "GaN", "host": "Ca", "guest": "Zr", "share": 0.5, "nitrogen": 0}, "what": "one periodic stack of amorphous CaZrO₃ and GaN(0001), with two interfaces", "formula": "Ca22Ga120Zr22H18N120O75", "method": "Quenched from the melt with the learned potential PET-MAD, and partly relaxed in r²SCAN with the channel's inner planes held. The barriers use this stack's line-up, HSE06 edges for the channel, and dielectric-dependent PBE0 edges for the vibrating glass. The channel is two mirrored halves, whose backs are capped with hydrogen and face each other across a gap.", "check_against_measurements": {"summary": "Barriers for holes were compared with 18 photoemission values from three groups, mostly of simple oxides on GaN. A change of insulator within one group's values was 0.63 eV off, against 1.03 eV for predicting no change, but among the metal oxides alone it was hardly better than predicting no change. Barriers for electrons failed the same check (1.6 eV off, no better than no change), and oxynitrides, the interface's own dipole and the other properties are unchecked.", "properties": {"barrier for holes": {"bar": "missed, with an error in a change of 0.63 eV, where 0.5 was allowed and predicting no change gives 1.03", "least_change_taken_as_resolved": "0.65 eV"}}, "failed": {"barrier for electrons": "an error in a change of 1.63 eV, against a bar of 0.50 and 1.60 for predicting no change"}}, "known_limit": "Against 12 measured cases on GaN and SiC, ten of this method's conduction edges were within about 0.8 eV, as often high as low. MgO's was about 3 eV too low, and that of an oxide of Al and Ti 1.5 eV too high. So a change in the barrier for electrons between insulators was no better than predicting none.", "caveats": ["By our own rule, a cell is partly crystallised if its cations' strongest Bragg peak is over half a perfect crystal's. Glassy ones have 0.15 to 0.4 of it, and some lie between.", "The hybrid's gaps of these glasses can miss those of real films by about 2 eV either way. Silica's is 9.9 eV against a measured 8.9 (Afanas'ev and Stesmans, 2000), and MgO's barriers on GaN are 2.3 eV for holes and 0.1 for electrons, against a measured 1.2 and 2.8 (Supardan and colleagues, 2019)."], "against_photoemission": "This very pair wasn't compared. In the check's ZrO₂ on GaN, the insulator's conduction edge over the channel's valence edge is 0.32 eV below one group's measured value, and the barrier for holes is 0.75 eV above one group's measured value. This design may miss by another amount.", "quench_ps": 13.8, "partly_crystallised": false, "strongest_bragg_peak_of_the_cations": 0.299, "barriers_ev": {"electrons": 1.753, "holes": 0.944}, "r2scan_gap_at_one_k_point_ev": 2.064, "largest_force_left_ev_angstrom": 0.068, "structure_from_learned_potential": {"lattice_angstrom": [[9.567, 5.524, 0.0], [-9.567, 5.524, 0.0], [0.0, 0.0, 47.616]], "sites_fractional": [["Ga", 0.0041, 0.503, 0.5896], ["Ga", 0.1713, 0.8363, 0.5874], ["Ga", 0.9999, 0.0063, 0.5895], ["Ga", 0.1672, 0.3362, 0.5906], ["Ga", 0.3359, 0.6693, 0.5902], ["Ga", 0.3285, 0.1632, 0.5869], ["Ga", 0.5028, 0.5042, 0.5883], ["Ga", 0.6699, 0.8372, 0.5904], ["Ga", 0.4999, 0.9997, 0.5906], ["Ga", 0.6666, 0.3345, 0.5825], ["Ga", 0.8354, 0.6715, 0.5892], ["Ga", 0.8371, 0.1696, 0.5914], ["N", 0.1683, 0.6671, 0.5752], ["N", 0.3375, 0.0014, 0.5744], ["N", 0.1653, 0.1709, 0.5752], ["N", 0.3344, 0.502, 0.5763], ["N", 0.5029, 0.8354, 0.5765], ["N", 0.4993, 0.334, 0.5753], ["N", 0.6689, 0.6712, 0.5754], ["N", 0.8316, 0.0036, 0.5759], ["N", 0.6693, 0.1678, 0.5768], ["N", 0.8355, 0.5024, 0.5763], ["N", 0.0029, 0.8383, 0.576], ["N", 0.9998, 0.3349, 0.5763], ["Ga", 0.1674, 0.6666, 0.5346], ["Ga", 0.3342, 0.9997, 0.5341], ["Ga", 0.1655, 0.1673, 0.5346], ["Ga", 0.3326, 0.5002, 0.5351], ["Ga", 0.5004, 0.8332, 0.5354], ["Ga", 0.4985, 0.3335, 0.5337], ["Ga", 0.6671, 0.6681, 0.5347], ["Ga", 0.8328, 0.0002, 0.5351], ["Ga", 0.6672, 0.1645, 0.5346], ["Ga", 0.8358, 0.5022, 0.5342], ["Ga", 0.0007, 0.8347, 0.5349], ["Ga", 1.0, 0.333, 0.5353], ["N", 0.0, 0.5, 0.5213], ["N", 0.1667, 0.8333, 0.5213], ["N", 0.0, 0.0, 0.5213], ["N", 0.1667, 0.3333, 0.5213], ["N", 0.3333, 0.6667, 0.5213], ["N", 0.3333, 0.1667, 0.5213], ["N", 0.5, 0.5, 0.5213], ["N", 0.6667, 0.8333, 0.5213], ["N", 0.5, 0.0, 0.5213], ["N", 0.6667, 0.3333, 0.5213], ["N", 0.8333, 0.6667, 0.5213], ["N", 0.8333, 0.1667, 0.5213], ["Ga", 0.0, 0.5, 0.4802], ["Ga", 0.1667, 0.8333, 0.4802], ["Ga", 0.0, 0.0, 0.4802], ["Ga", 0.1667, 0.3333, 0.4802], ["Ga", 0.3333, 0.6667, 0.4802], ["Ga", 0.3333, 0.1667, 0.4802], ["Ga", 0.5, 0.5, 0.4802], ["Ga", 0.6667, 0.8333, 0.4802], ["Ga", 0.5, 0.0, 0.4802], ["Ga", 0.6667, 0.3333, 0.4802], ["Ga", 0.8333, 0.6667, 0.4802], ["Ga", 0.8333, 0.1667, 0.4802], ["N", 0.1667, 0.6667, 0.4667], ["N", 0.3333, 1.0, 0.4667], ["N", 0.1667, 0.1667, 0.4667], ["N", 0.3333, 0.5, 0.4667], ["N", 0.5, 0.8333, 0.4667], ["N", 0.5, 0.3333, 0.4667], ["N", 0.6667, 0.6667, 0.4667], ["N", 0.8333, 1.0, 0.4667], ["N", 0.6667, 0.1667, 0.4667], ["N", 0.8333, 0.5, 0.4667], ["N", 0.0, 0.8333, 0.4667], ["N", 1.0, 0.3333, 0.4667], ["Ga", 0.1667, 0.6667, 0.4256], ["Ga", 0.3333, 1.0, 0.4256], ["Ga", 0.1667, 0.1667, 0.4256], ["Ga", 0.3333, 0.5, 0.4256], ["Ga", 0.5, 0.8333, 0.4256], ["Ga", 0.5, 0.3333, 0.4256], ["Ga", 0.6667, 0.6667, 0.4256], ["Ga", 0.8333, 1.0, 0.4256], ["Ga", 0.6667, 0.1667, 0.4256], ["Ga", 0.8333, 0.5, 0.4256], ["Ga", 0.0, 0.8333, 0.4256], ["Ga", 1.0, 0.3333, 0.4256], ["N", 0.0, 0.5, 0.4122], ["N", 0.1667, 0.8333, 0.4122], ["N", 0.0, 0.0, 0.4122], ["N", 0.1667, 0.3333, 0.4122], ["N", 0.3333, 0.6667, 0.4122], ["N", 0.3333, 0.1667, 0.4122], ["N", 0.5, 0.5, 0.4122], ["N", 0.6667, 0.8333, 0.4122], ["N", 0.5, 0.0, 0.4122], ["N", 0.6667, 0.3333, 0.4122], ["N", 0.8333, 0.6667, 0.4122], ["N", 0.8333, 0.1667, 0.4122], ["Ga", 0.0, 0.5, 0.3711], ["Ga", 0.1667, 0.8333, 0.3711], ["Ga", 0.0, 0.0, 0.3711], ["Ga", 0.1667, 0.3333, 0.3711], ["Ga", 0.3333, 0.6667, 0.3711], ["Ga", 0.3333, 0.1667, 0.3711], ["Ga", 0.5, 0.5, 0.3711], ["Ga", 0.6667, 0.8333, 0.3711], ["Ga", 0.5, 0.0, 0.3711], ["Ga", 0.6667, 0.3333, 0.3711], ["Ga", 0.8333, 0.6667, 0.3711], ["Ga", 0.8333, 0.1667, 0.3711], ["N", 0.1667, 0.6667, 0.3576], ["N", 0.3333, 1.0, 0.3576], ["N", 0.1667, 0.1667, 0.3576], ["N", 0.3333, 0.5, 0.3576], ["N", 0.5, 0.8333, 0.3576], ["N", 0.5, 0.3333, 0.3576], ["N", 0.6667, 0.6667, 0.3576], ["N", 0.8333, 1.0, 0.3576], ["N", 0.6667, 0.1667, 0.3576], ["N", 0.8333, 0.5, 0.3576], ["N", 0.0, 0.8333, 0.3576], ["N", 1.0, 0.3333, 0.3576], ["H", 0.3333, 1.0, 0.3362], ["H", 0.1667, 0.1667, 0.3362], ["H", 0.3333, 0.5, 0.3362], ["H", 0.5, 0.8333, 0.3362], ["H", 0.6667, 0.6667, 0.3362], ["H", 0.6667, 0.1667, 0.3362], ["H", 0.8333, 0.5, 0.3362], ["H", 0.0, 0.8333, 0.3362], ["H", 1.0, 0.3333, 0.3362], ["Ga", 0.0007, 0.4994, 0.0084], ["Ga", 0.1562, 0.83, 0.9955], ["Ga", 0.9987, 0.0033, 1.0], ["Ga", 0.1673, 0.3337, 0.0], ["Ga", 0.3364, 0.6708, 0.9975], ["Ga", 0.3335, 0.1675, 0.9989], ["Ga", 0.503, 0.5, 0.9988], ["Ga", 0.6736, 0.8303, 0.9992], ["Ga", 0.5065, 0.0024, 0.9978], ["Ga", 0.6665, 0.3304, 0.0007], ["Ga", 0.8267, 0.6571, 0.0003], ["Ga", 0.8337, 0.1655, 0.0035], ["N", 0.1673, 0.6698, 0.0125], ["N", 0.3322, 0.996, 0.0105], ["N", 0.1676, 0.1677, 0.0135], ["N", 0.3351, 0.502, 0.012], ["N", 0.5043, 0.8351, 0.012], ["N", 0.5007, 0.3324, 0.0133], ["N", 0.6646, 0.661, 0.0143], ["N", 0.8332, 0.9995, 0.0148], ["N", 0.6657, 0.1656, 0.0144], ["N", 0.8323, 0.4953, 0.015], ["N", 0.9936, 0.8309, 0.0123], ["N", 0.0041, 0.3343, 0.0152], ["Ga", 0.1698, 0.6703, 0.0546], ["Ga", 0.3334, 0.9994, 0.0528], ["Ga", 0.167, 0.1665, 0.0544], ["Ga", 0.3343, 0.5009, 0.0536], ["Ga", 0.5013, 0.8342, 0.0534], ["Ga", 0.4995, 0.3334, 0.0542], ["Ga", 0.6659, 0.6659, 0.0546], ["Ga", 0.8331, 0.9986, 0.0551], ["Ga", 0.6654, 0.1659, 0.0549], ["Ga", 0.8313, 0.4996, 0.0559], ["Ga", 0.9996, 0.8332, 0.0536], ["Ga", 0.0011, 0.3321, 0.0562], ["N", 0.0, 0.5, 0.068], ["N", 0.1667, 0.8333, 0.068], ["N", 0.0, 0.0, 0.068], ["N", 0.1667, 0.3333, 0.068], ["N", 0.3333, 0.6667, 0.068], ["N", 0.3333, 0.1667, 0.068], ["N", 0.5, 0.5, 0.068], ["N", 0.6667, 0.8333, 0.068], ["N", 0.5, 0.0, 0.068], ["N", 0.6667, 0.3333, 0.068], ["N", 0.8333, 0.6667, 0.068], ["N", 0.8333, 0.1667, 0.068], ["Ga", 0.0, 0.5, 0.1091], ["Ga", 0.1667, 0.8333, 0.1091], ["Ga", 0.0, 0.0, 0.1091], ["Ga", 0.1667, 0.3333, 0.1091], ["Ga", 0.3333, 0.6667, 0.1091], ["Ga", 0.3333, 0.1667, 0.1091], ["Ga", 0.5, 0.5, 0.1091], ["Ga", 0.6667, 0.8333, 0.1091], ["Ga", 0.5, 0.0, 0.1091], ["Ga", 0.6667, 0.3333, 0.1091], ["Ga", 0.8333, 0.6667, 0.1091], ["Ga", 0.8333, 0.1667, 0.1091], ["N", 0.1667, 0.6667, 0.1225], ["N", 0.3333, 1.0, 0.1225], ["N", 0.1667, 0.1667, 0.1225], ["N", 0.3333, 0.5, 0.1225], ["N", 0.5, 0.8333, 0.1225], ["N", 0.5, 0.3333, 0.1225], ["N", 0.6667, 0.6667, 0.1225], ["N", 0.8333, 1.0, 0.1225], ["N", 0.6667, 0.1667, 0.1225], ["N", 0.8333, 0.5, 0.1225], ["N", 0.0, 0.8333, 0.1225], ["N", 1.0, 0.3333, 0.1225], ["Ga", 0.1667, 0.6667, 0.1636], ["Ga", 0.3333, 1.0, 0.1636], ["Ga", 0.1667, 0.1667, 0.1636], ["Ga", 0.3333, 0.5, 0.1636], ["Ga", 0.5, 0.8333, 0.1636], ["Ga", 0.5, 0.3333, 0.1636], ["Ga", 0.6667, 0.6667, 0.1636], ["Ga", 0.8333, 1.0, 0.1636], ["Ga", 0.6667, 0.1667, 0.1636], ["Ga", 0.8333, 0.5, 0.1636], ["Ga", 0.0, 0.8333, 0.1636], ["Ga", 1.0, 0.3333, 0.1636], ["N", 0.0, 0.5, 0.1771], ["N", 0.1667, 0.8333, 0.1771], ["N", 0.0, 0.0, 0.1771], ["N", 0.1667, 0.3333, 0.1771], ["N", 0.3333, 0.6667, 0.1771], ["N", 0.3333, 0.1667, 0.1771], ["N", 0.5, 0.5, 0.1771], ["N", 0.6667, 0.8333, 0.1771], ["N", 0.5, 0.0, 0.1771], ["N", 0.6667, 0.3333, 0.1771], ["N", 0.8333, 0.6667, 0.1771], ["N", 0.8333, 0.1667, 0.1771], ["Ga", 0.0, 0.5, 0.2182], ["Ga", 0.1667, 0.8333, 0.2182], ["Ga", 0.0, 0.0, 0.2182], ["Ga", 0.1667, 0.3333, 0.2182], ["Ga", 0.3333, 0.6667, 0.2182], ["Ga", 0.3333, 0.1667, 0.2182], ["Ga", 0.5, 0.5, 0.2182], ["Ga", 0.6667, 0.8333, 0.2182], ["Ga", 0.5, 0.0, 0.2182], ["Ga", 0.6667, 0.3333, 0.2182], ["Ga", 0.8333, 0.6667, 0.2182], ["Ga", 0.8333, 0.1667, 0.2182], ["N", 0.1667, 0.6667, 0.2316], ["N", 0.3333, 1.0, 0.2316], ["N", 0.1667, 0.1667, 0.2316], ["N", 0.3333, 0.5, 0.2316], ["N", 0.5, 0.8333, 0.2316], ["N", 0.5, 0.3333, 0.2316], ["N", 0.6667, 0.6667, 0.2316], ["N", 0.8333, 1.0, 0.2316], ["N", 0.6667, 0.1667, 0.2316], ["N", 0.8333, 0.5, 0.2316], ["N", 0.0, 0.8333, 0.2316], ["N", 1.0, 0.3333, 0.2316], ["H", 0.3333, 1.0, 0.253], ["H", 0.1667, 0.1667, 0.253], ["H", 0.3333, 0.5, 0.253], ["H", 0.5, 0.8333, 0.253], ["H", 0.6667, 0.6667, 0.253], ["H", 0.6667, 0.1667, 0.253], ["H", 0.8333, 0.5, 0.253], ["H", 0.0, 0.8333, 0.253], ["H", 1.0, 0.3333, 0.253], ["O", 0.6781, 0.84, 0.6302], ["O", 0.8885, 0.6664, 0.7875], ["O", 0.1464, 0.1815, 0.9137], ["O", 0.6024, 0.8617, 0.7819], ["O", 0.3353, 0.685, 0.6287], ["O", 0.5768, 0.5798, 0.7889], ["O", 0.4171, 0.005, 0.8973], ["O", 0.8584, 0.2031, 0.9661], ["O", 0.7651, 0.0444, 0.92], ["Zr", 0.0126, 0.6456, 0.821], ["Ca", 0.1632, 0.5191, 0.9346], ["O", 0.8307, 0.6744, 0.6271], ["Zr", 0.6108, 0.019, 0.8063], ["O", 0.0617, 0.523, 0.7995], ["O", 0.5315, 0.7989, 0.8899], ["Ca", 0.9123, 0.386, 0.8739], ["O", 0.1833, 0.7065, 0.7307], ["Ca", 0.9246, 0.1093, 0.8315], ["Zr", 0.0145, 0.346, 0.6546], ["O", 0.9956, 0.1772, 0.6793], ["O", 0.1847, 0.8352, 0.626], ["O", 0.0204, 0.4006, 0.7395], ["Ca", 0.6718, 0.3472, 0.698], ["Zr", 0.8645, 0.7183, 0.7072], ["Ca", 0.8626, 0.3566, 0.775], ["O", 0.7289, 0.1569, 0.8673], ["O", 0.199, 0.0049, 0.6782], ["O", 0.5259, 0.6622, 0.679], ["O", 0.9466, 0.3281, 0.919], ["Zr", 0.7127, 0.9692, 0.8789], ["O", 0.2996, 0.4718, 0.9096], ["Ca", 0.6, 0.8275, 0.7349], ["O", 0.3629, 0.4655, 0.8448], ["Zr", 0.6667, 0.6542, 0.6511], ["Zr", 0.0205, 0.5302, 0.7112], ["O", 0.7053, 0.9855, 0.689], ["O", 0.8545, 0.5478, 0.729], ["O", 0.8821, 0.9597, 0.8723], ["Ca", 0.5373, 0.4165, 0.8231], ["O", 0.1554, 0.3365, 0.9604], ["O", 0.3215, 0.3573, 0.6964], ["O", 0.0763, 0.1297, 0.751], ["Ca", 0.3449, 0.3307, 0.6508], ["O", 0.5033, 0.4775, 0.9595], ["O", 0.8013, 0.6066, 0.963], ["Zr", 0.484, 0.5202, 0.7111], ["O", 0.6855, 0.3122, 0.9064], ["O", 0.3305, 0.1809, 0.9604], ["O", 0.3399, 0.065, 0.7314], ["Ca", 0.8866, 0.8101, 0.9429], ["O", 0.5194, 0.5046, 0.6265], ["Ca", 0.3568, 0.8111, 0.8628], ["O", 0.0331, 0.7037, 0.683], ["O", 0.3284, 0.8574, 0.6768], ["Zr", 0.2045, 0.4948, 0.8306], ["O", 0.6655, 0.3723, 0.7844], ["Zr", 0.6577, 0.4701, 0.934], ["Zr", 0.1977, 0.2362, 0.7819], ["Ca", 0.0233, 0.8595, 0.6478], ["O", 0.8507, 0.1777, 0.6309], ["O", 0.224, 0.4196, 0.7918], ["O", 0.0973, 0.0921, 0.8105], ["O", 0.9777, 0.0092, 0.6273], ["Zr", 0.2168, 0.8847, 0.7111], ["O", 0.3322, 0.6861, 0.9596], ["Ca", 0.2387, 0.2747, 0.8711], ["O", 0.5406, 0.0292, 0.958], ["O", 0.7379, 0.6389, 0.9086], ["O", 0.7199, 0.7073, 0.735], ["O", 0.0658, 0.3185, 0.8513], ["Ca", 0.0259, 0.8964, 0.7768], ["O", 0.4845, 0.0182, 0.8406], ["Ca", 0.3252, 0.058, 0.8175], ["O", 0.1319, 0.8496, 0.8163], ["Zr", 0.8423, 0.0125, 0.6571], ["O", 0.8619, 0.5509, 0.8494], ["O", 0.0361, 0.8709, 0.7276], ["O", 0.4264, 0.228, 0.8526], ["Zr", 0.509, 0.204, 0.7563], ["O", 0.6872, 0.5529, 0.6847], ["Ca", 0.3236, 0.9959, 0.9404], ["O", 0.5026, 0.0086, 0.6287], ["Ca", 0.2319, 0.5801, 0.762], ["O", 0.8793, 0.3562, 0.6859], ["Ca", 0.5399, 0.8302, 0.9393], ["O", 0.9883, 0.0288, 0.9619], ["O", 0.0221, 0.5093, 0.6285], ["Ca", 0.8533, 0.1854, 0.7164], ["O", 0.3093, 0.1453, 0.6245], ["Zr", 0.709, 0.5525, 0.7649], ["O", 0.8453, 0.8356, 0.6751], ["O", 0.126, 0.8297, 0.9578], ["Ca", 0.1611, 0.1417, 0.7086], ["Ca", 0.5044, 0.577, 0.8855], ["O", 0.1486, 0.5236, 0.6782], ["O", 0.6787, 0.2147, 0.7374], ["Ca", 0.8373, 0.7286, 0.8671], ["Zr", 0.5392, 0.1639, 0.8744], ["O", 0.8019, 0.1675, 0.8007], ["O", 0.6768, 0.9156, 0.8347], ["O", 0.164, 0.3445, 0.6291], ["O", 0.6408, 0.6464, 0.8454], ["Zr", 0.5628, 0.7165, 0.8155], ["O", 0.4754, 0.3676, 0.9083], ["O", 0.1402, 0.6142, 0.8538], ["O", 0.4753, 0.0506, 0.7836], ["O", 0.6789, 0.3269, 0.9618], ["O", 0.698, 0.8136, 0.9623], ["Zr", 0.3746, 0.0539, 0.6524], ["Zr", 0.1833, 0.6826, 0.6512], ["Zr", 0.7234, 0.2017, 0.9373], ["O", 0.5536, 0.4012, 0.7354], ["O", 0.3793, 0.7032, 0.8221], ["O", 0.4188, 0.6156, 0.7363], ["Zr", 0.3233, 0.335, 0.9359], ["Ca", 0.5126, 0.8439, 0.6594], ["O", 0.4944, 0.2304, 0.669], ["Zr", 0.9833, 0.1669, 0.9358], ["O", 0.377, 0.2374, 0.7858]]}, "structure_after_r2scan": {"lattice_angstrom": [[9.567, 5.524, 0.0], [-9.567, 5.524, 0.0], [0.0, 0.0, 47.616]], "sites_fractional": [["Ga", 0.0046, 0.5017, 0.5899], ["Ga", 0.1722, 0.835, 0.5876], ["Ga", 0.0007, 0.0052, 0.5897], ["Ga", 0.1679, 0.3354, 0.5906], ["Ga", 0.3371, 0.6686, 0.5903], ["Ga", 0.3295, 0.1623, 0.5871], ["Ga", 0.5037, 0.5035, 0.5887], ["Ga", 0.6706, 0.8362, 0.5908], ["Ga", 0.5009, 0.9991, 0.5906], ["Ga", 0.6675, 0.334, 0.5828], ["Ga", 0.8357, 0.67, 0.5893], ["Ga", 0.8375, 0.1684, 0.5917], ["N", 0.1692, 0.6659, 0.5754], ["N", 0.3382, 0.0005, 0.5745], ["N", 0.1663, 0.1699, 0.5753], ["N", 0.3355, 0.5014, 0.5763], ["N", 0.5039, 0.8348, 0.5765], ["N", 0.5001, 0.3336, 0.5753], ["N", 0.6696, 0.6704, 0.5756], ["N", 0.8325, 0.0027, 0.5761], ["N", 0.6701, 0.1673, 0.5768], ["N", 0.8366, 0.5018, 0.5762], ["N", 0.0037, 0.8371, 0.5761], ["N", 0.0004, 0.3339, 0.5764], ["Ga", 0.1675, 0.6664, 0.5348], ["Ga", 0.3343, 0.9997, 0.5343], ["Ga", 0.1655, 0.1672, 0.5348], ["Ga", 0.3328, 0.5002, 0.5353], ["Ga", 0.5006, 0.8331, 0.5355], ["Ga", 0.4985, 0.3336, 0.5339], ["Ga", 0.6671, 0.6681, 0.5349], ["Ga", 0.8329, 0.0001, 0.5353], ["Ga", 0.6673, 0.1644, 0.5347], ["Ga", 0.8359, 0.5022, 0.5343], ["Ga", 0.0008, 0.8347, 0.5351], ["Ga", 0.0001, 0.3329, 0.5354], ["N", 0.0, 0.5, 0.5213], ["N", 0.1667, 0.8333, 0.5213], ["N", 0.0, 0.0, 0.5213], ["N", 0.1667, 0.3333, 0.5213], ["N", 0.3333, 0.6667, 0.5213], ["N", 0.3333, 0.1667, 0.5213], ["N", 0.5, 0.5, 0.5213], ["N", 0.6667, 0.8333, 0.5213], ["N", 0.5, 0.0, 0.5213], ["N", 0.6667, 0.3333, 0.5213], ["N", 0.8333, 0.6667, 0.5213], ["N", 0.8333, 0.1667, 0.5213], ["Ga", 0.0, 0.5, 0.4802], ["Ga", 0.1667, 0.8333, 0.4802], ["Ga", 0.0, 0.0, 0.4802], ["Ga", 0.1667, 0.3333, 0.4802], ["Ga", 0.3333, 0.6667, 0.4802], ["Ga", 0.3333, 0.1667, 0.4802], ["Ga", 0.5, 0.5, 0.4802], ["Ga", 0.6667, 0.8333, 0.4802], ["Ga", 0.5, 0.0, 0.4802], ["Ga", 0.6667, 0.3333, 0.4802], ["Ga", 0.8333, 0.6667, 0.4802], ["Ga", 0.8333, 0.1667, 0.4802], ["N", 0.1667, 0.6667, 0.4667], ["N", 0.3333, 1.0, 0.4667], ["N", 0.1667, 0.1667, 0.4667], ["N", 0.3333, 0.5, 0.4667], ["N", 0.5, 0.8333, 0.4667], ["N", 0.5, 0.3333, 0.4667], ["N", 0.6667, 0.6667, 0.4667], ["N", 0.8333, 1.0, 0.4667], ["N", 0.6667, 0.1667, 0.4667], ["N", 0.8333, 0.5, 0.4667], ["N", 0.0, 0.8333, 0.4667], ["N", 1.0, 0.3333, 0.4667], ["Ga", 0.1667, 0.6667, 0.4256], ["Ga", 0.3333, 1.0, 0.4256], ["Ga", 0.1667, 0.1667, 0.4256], ["Ga", 0.3333, 0.5, 0.4256], ["Ga", 0.5, 0.8333, 0.4256], ["Ga", 0.5, 0.3333, 0.4256], ["Ga", 0.6667, 0.6667, 0.4256], ["Ga", 0.8333, 1.0, 0.4256], ["Ga", 0.6667, 0.1667, 0.4256], ["Ga", 0.8333, 0.5, 0.4256], ["Ga", 0.0, 0.8333, 0.4256], ["Ga", 1.0, 0.3333, 0.4256], ["N", 0.0, 0.5, 0.4122], ["N", 0.1667, 0.8333, 0.4122], ["N", 0.0, 0.0, 0.4122], ["N", 0.1667, 0.3333, 0.4122], ["N", 0.3333, 0.6667, 0.4122], ["N", 0.3333, 0.1667, 0.4122], ["N", 0.5, 0.5, 0.4122], ["N", 0.6667, 0.8333, 0.4122], ["N", 0.5, 0.0, 0.4122], ["N", 0.6667, 0.3333, 0.4122], ["N", 0.8333, 0.6667, 0.4122], ["N", 0.8333, 0.1667, 0.4122], ["Ga", 0.0, 0.5, 0.3711], ["Ga", 0.1667, 0.8333, 0.3711], ["Ga", 0.0, 0.0, 0.3711], ["Ga", 0.1667, 0.3333, 0.3711], ["Ga", 0.3333, 0.6667, 0.3711], ["Ga", 0.3333, 0.1667, 0.3711], ["Ga", 0.5, 0.5, 0.3711], ["Ga", 0.6667, 0.8333, 0.3711], ["Ga", 0.5, 0.0, 0.3711], ["Ga", 0.6667, 0.3333, 0.3711], ["Ga", 0.8333, 0.6667, 0.3711], ["Ga", 0.8333, 0.1667, 0.3711], ["N", 0.1667, 0.6667, 0.3576], ["N", 0.3333, 1.0, 0.3576], ["N", 0.1667, 0.1667, 0.3576], ["N", 0.3333, 0.5, 0.3576], ["N", 0.5, 0.8333, 0.3576], ["N", 0.5, 0.3333, 0.3576], ["N", 0.6667, 0.6667, 0.3576], ["N", 0.8333, 1.0, 0.3576], ["N", 0.6667, 0.1667, 0.3576], ["N", 0.8333, 0.5, 0.3576], ["N", 0.0, 0.8333, 0.3576], ["N", 1.0, 0.3333, 0.3576], ["H", 0.3333, 1.0, 0.3362], ["H", 0.1667, 0.1667, 0.3362], ["H", 0.3333, 0.5, 0.3362], ["H", 0.5, 0.8333, 0.3362], ["H", 0.6667, 0.6667, 0.3362], ["H", 0.6667, 0.1667, 0.3362], ["H", 0.8333, 0.5, 0.3362], ["H", 0.0, 0.8333, 0.3362], ["H", 1.0, 0.3333, 0.3362], ["Ga", 0.9987, 0.4993, 0.0086], ["Ga", 0.1585, 0.8289, 0.9958], ["Ga", 0.9961, 0.0004, 0.9992], ["Ga", 0.1639, 0.3325, 0.0005], ["Ga", 0.3335, 0.6685, 0.9986], ["Ga", 0.3307, 0.1683, 0.9988], ["Ga", 0.5016, 0.4994, 0.9989], ["Ga", 0.6668, 0.8296, 0.9994], ["Ga", 0.5026, 0.0017, 0.9977], ["Ga", 0.6648, 0.33, 0.0005], ["Ga", 0.8266, 0.6584, 0.9987], ["Ga", 0.8306, 0.1639, 0.0038], ["N", 0.1656, 0.6682, 0.0134], ["N", 0.3312, 0.9979, 0.0109], ["N", 0.1635, 0.1659, 0.0134], ["N", 0.3334, 0.4997, 0.0124], ["N", 0.5004, 0.8352, 0.0126], ["N", 0.4996, 0.3321, 0.0133], ["N", 0.6645, 0.662, 0.0139], ["N", 0.8308, 0.9974, 0.0145], ["N", 0.6632, 0.165, 0.0143], ["N", 0.8304, 0.4964, 0.0143], ["N", 0.9936, 0.8301, 0.0118], ["N", 0.0005, 0.3331, 0.0154], ["Ga", 0.1694, 0.6701, 0.0548], ["Ga", 0.3333, 0.9997, 0.0528], ["Ga", 0.1662, 0.166, 0.0542], ["Ga", 0.3342, 0.5005, 0.0537], ["Ga", 0.5009, 0.8346, 0.0536], ["Ga", 0.4992, 0.3332, 0.0541], ["Ga", 0.6661, 0.666, 0.0542], ["Ga", 0.833, 0.9982, 0.0548], ["Ga", 0.6647, 0.1657, 0.0548], ["Ga", 0.8307, 0.5, 0.0555], ["Ga", 0.9993, 0.833, 0.0532], ["Ga", 0.0008, 0.332, 0.0561], ["N", 0.0, 0.5, 0.068], ["N", 0.1667, 0.8333, 0.068], ["N", 0.0, 0.0, 0.068], ["N", 0.1667, 0.3333, 0.068], ["N", 0.3333, 0.6667, 0.068], ["N", 0.3333, 0.1667, 0.068], ["N", 0.5, 0.5, 0.068], ["N", 0.6667, 0.8333, 0.068], ["N", 0.5, 0.0, 0.068], ["N", 0.6667, 0.3333, 0.068], ["N", 0.8333, 0.6667, 0.068], ["N", 0.8333, 0.1667, 0.068], ["Ga", 0.0, 0.5, 0.1091], ["Ga", 0.1667, 0.8333, 0.1091], ["Ga", 0.0, 0.0, 0.1091], ["Ga", 0.1667, 0.3333, 0.1091], ["Ga", 0.3333, 0.6667, 0.1091], ["Ga", 0.3333, 0.1667, 0.1091], ["Ga", 0.5, 0.5, 0.1091], ["Ga", 0.6667, 0.8333, 0.1091], ["Ga", 0.5, 0.0, 0.1091], ["Ga", 0.6667, 0.3333, 0.1091], ["Ga", 0.8333, 0.6667, 0.1091], ["Ga", 0.8333, 0.1667, 0.1091], ["N", 0.1667, 0.6667, 0.1225], ["N", 0.3333, 1.0, 0.1225], ["N", 0.1667, 0.1667, 0.1225], ["N", 0.3333, 0.5, 0.1225], ["N", 0.5, 0.8333, 0.1225], ["N", 0.5, 0.3333, 0.1225], ["N", 0.6667, 0.6667, 0.1225], ["N", 0.8333, 1.0, 0.1225], ["N", 0.6667, 0.1667, 0.1225], ["N", 0.8333, 0.5, 0.1225], ["N", 0.0, 0.8333, 0.1225], ["N", 1.0, 0.3333, 0.1225], ["Ga", 0.1667, 0.6667, 0.1636], ["Ga", 0.3333, 1.0, 0.1636], ["Ga", 0.1667, 0.1667, 0.1636], ["Ga", 0.3333, 0.5, 0.1636], ["Ga", 0.5, 0.8333, 0.1636], ["Ga", 0.5, 0.3333, 0.1636], ["Ga", 0.6667, 0.6667, 0.1636], ["Ga", 0.8333, 1.0, 0.1636], ["Ga", 0.6667, 0.1667, 0.1636], ["Ga", 0.8333, 0.5, 0.1636], ["Ga", 0.0, 0.8333, 0.1636], ["Ga", 1.0, 0.3333, 0.1636], ["N", 0.0, 0.5, 0.1771], ["N", 0.1667, 0.8333, 0.1771], ["N", 0.0, 0.0, 0.1771], ["N", 0.1667, 0.3333, 0.1771], ["N", 0.3333, 0.6667, 0.1771], ["N", 0.3333, 0.1667, 0.1771], ["N", 0.5, 0.5, 0.1771], ["N", 0.6667, 0.8333, 0.1771], ["N", 0.5, 0.0, 0.1771], ["N", 0.6667, 0.3333, 0.1771], ["N", 0.8333, 0.6667, 0.1771], ["N", 0.8333, 0.1667, 0.1771], ["Ga", 0.0, 0.5, 0.2182], ["Ga", 0.1667, 0.8333, 0.2182], ["Ga", 0.0, 0.0, 0.2182], ["Ga", 0.1667, 0.3333, 0.2182], ["Ga", 0.3333, 0.6667, 0.2182], ["Ga", 0.3333, 0.1667, 0.2182], ["Ga", 0.5, 0.5, 0.2182], ["Ga", 0.6667, 0.8333, 0.2182], ["Ga", 0.5, 0.0, 0.2182], ["Ga", 0.6667, 0.3333, 0.2182], ["Ga", 0.8333, 0.6667, 0.2182], ["Ga", 0.8333, 0.1667, 0.2182], ["N", 0.1667, 0.6667, 0.2316], ["N", 0.3333, 1.0, 0.2316], ["N", 0.1667, 0.1667, 0.2316], ["N", 0.3333, 0.5, 0.2316], ["N", 0.5, 0.8333, 0.2316], ["N", 0.5, 0.3333, 0.2316], ["N", 0.6667, 0.6667, 0.2316], ["N", 0.8333, 1.0, 0.2316], ["N", 0.6667, 0.1667, 0.2316], ["N", 0.8333, 0.5, 0.2316], ["N", 0.0, 0.8333, 0.2316], ["N", 1.0, 0.3333, 0.2316], ["H", 0.3333, 1.0, 0.253], ["H", 0.1667, 0.1667, 0.253], ["H", 0.3333, 0.5, 0.253], ["H", 0.5, 0.8333, 0.253], ["H", 0.6667, 0.6667, 0.253], ["H", 0.6667, 0.1667, 0.253], ["H", 0.8333, 0.5, 0.253], ["H", 0.0, 0.8333, 0.253], ["H", 1.0, 0.3333, 0.253], ["O", 0.6796, 0.8372, 0.6305], ["O", 0.8872, 0.6387, 0.7883], ["O", 0.1404, 0.1881, 0.9142], ["O", 0.606, 0.864, 0.7804], ["O", 0.3378, 0.6817, 0.6288], ["O", 0.5795, 0.5778, 0.7879], ["O", 0.4048, 0.9925, 0.8961], ["O", 0.8468, 0.1944, 0.9664], ["O", 0.7621, 0.0383, 0.9197], ["Zr", 0.0141, 0.6291, 0.823], ["Ca", 0.1484, 0.524, 0.9362], ["O", 0.8311, 0.6698, 0.6272], ["Zr", 0.6115, 0.0188, 0.8049], ["O", 0.0619, 0.5074, 0.8007], ["O", 0.5274, 0.7957, 0.8886], ["Ca", 0.9109, 0.3726, 0.8736], ["O", 0.1888, 0.7025, 0.7312], ["Ca", 0.9177, 0.0923, 0.8295], ["Zr", 0.0141, 0.342, 0.6547], ["O", 0.001, 0.1748, 0.6785], ["O", 0.1867, 0.8323, 0.626], ["O", 0.0247, 0.4036, 0.7407], ["Ca", 0.6779, 0.3406, 0.6977], ["Zr", 0.868, 0.713, 0.7074], ["Ca", 0.8602, 0.3574, 0.775], ["O", 0.7215, 0.1482, 0.868], ["O", 0.1986, 0.9971, 0.6776], ["O", 0.5326, 0.6633, 0.6799], ["O", 0.9337, 0.3248, 0.9199], ["Zr", 0.7097, 0.9625, 0.8785], ["O", 0.3007, 0.4912, 0.9135], ["Ca", 0.606, 0.8235, 0.7336], ["O", 0.3476, 0.4391, 0.8473], ["Zr", 0.6696, 0.6519, 0.6515], ["Zr", 0.0254, 0.5269, 0.7114], ["O", 0.7109, 0.9824, 0.6892], ["O", 0.8579, 0.5423, 0.7289], ["O", 0.8751, 0.9435, 0.8726], ["Ca", 0.5095, 0.403, 0.8212], ["O", 0.1432, 0.335, 0.9614], ["O", 0.3253, 0.3546, 0.696], ["O", 0.0551, 0.147, 0.7444], ["Ca", 0.3446, 0.3287, 0.6505], ["O", 0.499, 0.4748, 0.96], ["O", 0.7957, 0.6129, 0.9611], ["Zr", 0.4876, 0.5152, 0.7111], ["O", 0.6626, 0.2964, 0.9065], ["O", 0.3214, 0.1839, 0.9608], ["O", 0.3415, 0.0578, 0.7301], ["Ca", 0.8407, 0.8068, 0.9395], ["O", 0.5207, 0.5037, 0.6269], ["Ca", 0.3516, 0.7991, 0.8613], ["O", 0.0358, 0.6993, 0.6834], ["O", 0.3307, 0.8523, 0.6766], ["Zr", 0.1982, 0.4727, 0.831], ["O", 0.6508, 0.359, 0.7848], ["Zr", 0.6441, 0.4613, 0.9334], ["Zr", 0.1752, 0.2157, 0.7776], ["Ca", 0.0237, 0.8542, 0.6476], ["O", 0.8508, 0.1748, 0.631], ["O", 0.222, 0.3988, 0.7922], ["O", 0.071, 0.0607, 0.8041], ["O", 0.9803, 0.0054, 0.6274], ["Zr", 0.218, 0.8774, 0.7107], ["O", 0.3225, 0.678, 0.9612], ["Ca", 0.2282, 0.2445, 0.8708], ["O", 0.531, 0.0275, 0.9578], ["O", 0.715, 0.6272, 0.9074], ["O", 0.727, 0.7033, 0.7357], ["O", 0.0566, 0.2954, 0.8509], ["Ca", 0.0226, 0.8632, 0.7774], ["O", 0.4811, 0.0081, 0.8393], ["Ca", 0.3199, 0.0461, 0.8155], ["O", 0.1314, 0.8331, 0.8178], ["Zr", 0.8446, 0.0093, 0.6574], ["O", 0.8661, 0.5419, 0.8516], ["O", 0.0391, 0.8648, 0.7285], ["O", 0.4134, 0.2116, 0.8513], ["Zr", 0.5076, 0.1967, 0.7552], ["O", 0.69, 0.5485, 0.6846], ["Ca", 0.3162, 0.0031, 0.9393], ["O", 0.5039, 0.0052, 0.6287], ["Ca", 0.236, 0.5715, 0.763], ["O", 0.8857, 0.3508, 0.6867], ["Ca", 0.513, 0.8214, 0.9377], ["O", 0.9769, 0.0187, 0.9611], ["O", 0.0216, 0.5064, 0.6287], ["Ca", 0.8737, 0.1832, 0.7188], ["O", 0.3138, 0.1452, 0.6246], ["Zr", 0.7062, 0.5408, 0.7647], ["O", 0.8486, 0.8319, 0.6754], ["O", 0.1424, 0.8223, 0.9582], ["Ca", 0.1632, 0.1375, 0.7064], ["Ca", 0.49, 0.568, 0.8847], ["O", 0.1517, 0.5208, 0.678], ["O", 0.6819, 0.2105, 0.738], ["Ca", 0.8226, 0.7103, 0.8665], ["Zr", 0.5295, 0.1502, 0.8732], ["O", 0.8023, 0.1691, 0.8009], ["O", 0.6778, 0.9142, 0.8336], ["O", 0.1656, 0.3425, 0.6291], ["O", 0.6283, 0.6345, 0.8438], ["Zr", 0.5671, 0.7184, 0.8135], ["O", 0.4591, 0.3636, 0.9084], ["O", 0.1397, 0.5952, 0.8546], ["O", 0.4707, 0.0439, 0.7829], ["O", 0.6785, 0.328, 0.9616], ["O", 0.6704, 0.8104, 0.9621], ["Zr", 0.3753, 0.0496, 0.6524], ["Zr", 0.1856, 0.6784, 0.6512], ["Zr", 0.7144, 0.1963, 0.937], ["O", 0.5567, 0.3958, 0.7348], ["O", 0.3769, 0.682, 0.8211], ["O", 0.424, 0.6086, 0.7369], ["Zr", 0.3141, 0.3436, 0.9365], ["Ca", 0.5158, 0.8421, 0.6598], ["O", 0.4954, 0.2228, 0.6699], ["Zr", 0.9747, 0.1653, 0.9365], ["O", 0.355, 0.2172, 0.7821]]}, "definitions": "The barrier for holes is the channel's valence edge less the insulator's, and that for electrons is the insulator's conduction edge less the channel's. By our own rule, the glass's valence edge passes over one filled level for every 20 anions, which in oxides usually puts it 0.2 to 0.7 eV under the highest, and with nitrogen can put it further. Its conduction edge passes over up to as many empty levels that are spread over fewer than ten atoms.", "run_times": ["r²SCAN and HSE06 on the channel's crystal (4 atoms): 11 s on 16 vCPUs (Intel Xeon).", "melt, quench and vibrations of the glass with PET-MAD, 6 runs (105 atoms): 1,659 to 1,747 s each on 4 vCPUs (AMD EPYC).", "r²SCAN relaxation of the glass in the DFT code, 6 runs (105 atoms): 138 to 1,186 s each on 16 vCPUs (AMD EPYC, Intel Xeon).", "levels of the glass in the DFT code, once with HSE06 and twice with dielectric-dependent PBE0, 6 runs (105 atoms): 215 to 471 s each on 16 vCPUs (AMD EPYC, Intel Xeon).", "melt and quench of the insulator on the channel with PET-MAD, 10 runs (287 atoms): 703 to 1,582 s each on 16 vCPUs (AMD EPYC, Intel Xeon).", "r²SCAN relaxation of the stack in the DFT code, 10 runs (377 atoms): 319 to 1,016 s each on 16 vCPUs (AMD EPYC, Intel Xeon)."]}